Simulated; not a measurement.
{"step": "TiI4* + SiH3* → TiI3* + SiH3I*", "face": "C49-TiSi₂(021)", "about": "Part of a network of reactions for the thermal atomic layer deposition of TiSi2 on itself. The slab was cut from the crystal at rev-vdW-DF2's lattice (a = 3.537, b = 13.585, c = 3.572 Å), and is 8.6 Å thick, with its lowest 56% of atoms held and Si outermost. In rev-vdW-DF2 it had the lowest surface energy, by only 0.1%, of 34 endings of 9 low-index faces that aren't polar, each in its smallest cell, at chemical potentials midway between those of the film's equilibria with its two neighbouring solids. In rev-vdW-DF2's tests of this slab with Cl, CO and an adatom, a finer k-mesh than the energies' moved an energy of adsorption by up to 0.010 eV (0.7%), a wider cell (where the site was the same) by 0.01 eV (0.8%), and more held layers by 0.04 eV (3.3%), where the percentages are of those energies' mean size. By rev-vdW-DF2's static energies this ending would take up more Si even at the film's Si-poor limit, so a lone fragment here binds to a face that would probably be partly covered. The solid TiSi2 of a cycle's reactions is the usual form, against which this one's static energy is -0.015 eV an atom in rev-vdW-DF2. The film is taken to be this form of the crystal, though it may grow in another, or be amorphous.", "method": "Plane-wave PAW DFT in our DFT code. rev-vdW-DF2 made the structures and vibrations, from starts that learned potentials proposed, and r²SCAN+rVV10, optB88-vdW and RPBE are single points on those structures. optB88-vdW is close kin to rev-vdW-DF2, so their agreement shows little, and RPBE has no dispersion, so it binds large fragments too weakly. A star marks what is adsorbed. Each fragment is alone in its cell on a clean face, where a film that grows is crowded and rough. Energies are electronic, with no zero-point energy unless they say so. The slab is Ti30Si60, with its lowest 50 atoms held, in a cell of 1.36 nm² by 27.5 Å, with a dipole correction. Its k-mesh is 2×2 shifted for structures and 3×3 for energies, which are extrapolated from a Gaussian smearing of 0.2 eV. Each energy had a search for lower electronic states. rev-vdW-DF2's also tested for a magnet, and the other methods have spin only where it found one. Wavenumbers are with the slab held still, so by the reduced mass the stretch of a bond to one of its atoms is too low, by up to about half where that atom is much the lighter. Reactants and products are each at their lowest found, and apart, from runs that aren't among those timed here. For a metal complex that any cycle doses, a whole silane, H2, O2, O3 and N2O, that is only among the forms in which it lands from the gas. Atoms count as bonded within 1.22 times the sum of their covalent radii plus 0.1 Å, and hollows of different stacking aren't told apart.", "search": "The learned potential PET-MAD began 36 scans and 80 guesses with the bonds half made, and refined the lowest. Another learned potential climbed from 32 copies of the lowest tops. DFT tried 2 of the lowest paths, and a lower one may exist. Moves between sites and conformers are taken to be faster than the step. One calculator jumped between all these structures, which is the likely cause of any warning on its trajectory's energy.", "known_errors": ["Against 15 barriers of small molecules on Ru, Rh, Ir and NiAl, derived from measurements (three are those of functionals that match molecular beams, one of them RPBE), the mean absolute error was 0.41 eV (46% of the mean size) in rev-vdW-DF2, 0.50 (55%) in r²SCAN+rVV10, 0.35 (39%) in optB88-vdW and 0.16 (18%) in RPBE. On average rev-vdW-DF2 put the 7 from the gas 0.56 eV (77%) too low, the 5 splittings on the surface 0.29 eV (31%) too low and the 3 recombinations 0.28 eV (22%) too high. In rev-vdW-DF2, 29 differences between them of over 0.2 eV (0.87 on average) were 58% off, and 86% had the right sign. So rev-vdW-DF2 missed our pass mark (0.2 eV and 25%, with differences under 50% off and 85% right in sign). RPBE met it. Trends between faces are barely tested. No measured case had a halogen, a precursor or a large ligand, or was on Mo or a silicide.", "In all 26 whole reactions that were checked against tabulated enthalpies (of metal halides, carbonyls and RuO₄), all four methods put the way from the gaseous precursor to the film too far uphill, by a mean 1.6 to 1.9 eV a molecule (47% to 57% of the mean size). Their spread doesn't show this error, and how it's shared among the steps is unknown.", "A random 162 steps were searched again on PET-MAD alone, about three times as hard and from another seed. In rev-vdW-DF2 its top was over 0.1 eV lower (about 14% of a typical barrier) in 24, and that much higher in 11. Only 10 of the lower ones were converged saddles that lead to the products, and those were at most 0.5 eV lower.", "As a test of the program alone, VASP made r²SCAN+rVV10 single points on the same structures for 1099 steps of smaller fragments without spin. Its barriers differed from our DFT code's by a mean 0.004 eV (0.6% of their mean size), and by at most 0.03."], "outcome": "The top is a saddle that was converged on DFT's forces, with a negative curvature along its mode. DFT relaxations from its two sides gave the structures before and after it. Those could stop at 0.05 eV/Å, so either may be a shelf and no true minimum.", "top_above_the_reactants_eV": {"rev-vdW-DF2": 1.46, "r²SCAN+rVV10": 1.55, "optB88-vdW": 1.59, "RPBE": 1.47, "range": "0.13 eV, 9% of their mean size (0.13 eV without RPBE)"}, "reaction_energy_eV": {"rev-vdW-DF2": 0.93, "r²SCAN+rVV10": 1.15, "optB88-vdW": 1.02, "RPBE": 0.78, "range": "0.37 eV, 38% of their mean size (0.22 eV without RPBE)", "signs": "agree"}, "rates": {"about": "By transition-state theory, at kT/h over the highest in free energy of the top and the two sides, with no tunnelling, diffusion or count of equivalent paths. Where two fragments meet, a constant is per site, and is to be multiplied by both coverages. The adsorbate's atoms vibrate harmonically on a rigid slab, with imaginary modes and those under 50 cm⁻¹ raised to that, which understates the entropy of what is loosely bound.", "°C": [200, 300, 400], "forward": {"rev-vdW-DF2_zero_point_change_to_the_top_eV": -0.05, "rev-vdW-DF2_prefactor_over_the_top_at_300_°C_per_s": "1.8e+12", "log10_rate_constant_per_s": {"rev-vdW-DF2": [-2.8, -0.1, 1.7], "r²SCAN+rVV10": [-3.7, -0.9, 1.0], "optB88-vdW": [-4.2, -1.3, 0.7], "RPBE": [-2.9, -0.3, 1.6], "range": [1.4, 1.2, 1.0], "range_without_RPBE": [1.4, 1.2, 1.0]}}, "backward": {"rev-vdW-DF2_zero_point_change_to_the_top_eV": -0.04, "rev-vdW-DF2_prefactor_over_the_top_at_300_°C_per_s": "2.4e+11", "log10_rate_constant_per_s": {"rev-vdW-DF2": [6.2, 7.1, 7.7], "r²SCAN+rVV10": [7.6, 8.2, 8.7], "optB88-vdW": [5.8, 6.7, 7.4], "RPBE": [4.4, 5.6, 6.5], "range": [3.2, 2.6, 2.2], "range_without_RPBE": [1.8, 1.5, 1.3]}}}, "in_rev-vdW-DF2": {"apart": {"TiI4*": "Ti to 2 Si and 1 Ti; I to 1 Si and 2 Ti (×2); I to 1 Si (×2)", "SiH3*": "Si to 1 Si and 1 Ti; H to 1 Ti", "TiI3*": "Ti to 3 Si and 3 Ti; I to 1 Ti (×3)", "SiH3I*": "Si to 1 Ti; H to 1 Ti"}, "along_the_path": {"before": {"eV_against_the_top_on_the_structures_mesh": -1.14, "parting_Ti1–I3_Å": 2.71, "forming_I3–Si6_Å": 4.0, "bonded": "Ti to 2 Si and 2 Ti; I to 1 Si and 1 Ti; I to 2 Si and 1 Ti; Si to 1 Si and 2 Ti; H to 1 Ti (×2)"}, "top": {"eV_against_the_top_on_the_structures_mesh": 0.0, "parting_Ti1–I3_Å": 3.55, "forming_I3–Si6_Å": 2.77, "bonded": "Ti to 2 Si and 2 Ti; I to 1 Si and 1 Ti; I to 1 Ti; I to 2 Si and 1 Ti; Si to 1 Si and 2 Ti; H to 1 Ti (×2)"}, "after": {"eV_against_the_top_on_the_structures_mesh": -0.46, "parting_Ti1–I3_Å": 4.99, "forming_I3–Si6_Å": 2.48, "bonded": "Ti to 2 Si and 2 Ti; I to 1 Si and 1 Ti; I to 2 Si and 1 Ti; Si to 1 Si and 1 Ti; H to 2 Ti; H to 1 Ti"}}, "at_the_top": {"bonds_to_the_slab_Å": {"Ti1–Si(s)": [2.45, 2.48], "Ti1–Ti(s)": [2.99, 3.37], "I2–Si(s)": [2.58], "I2–Ti(s)": [3.06], "I3–Ti(s)": [3.19], "I4–Si(s)": [3.01, 3.02], "I4–Ti(s)": [3.16], "Si6–Si(s)": [2.33], "Si6–Ti(s)": [2.72, 3.04], "H7–Ti(s)": [2.05], "H9–Ti(s)": [1.83]}, "own_bonds_Å": {"Ti1–I2": 2.91, "Ti1–I4": 2.71, "Ti1–I5": 2.68, "I3–Si6": 2.77, "Si6–H7": 1.64, "Si6–H8": 1.49, "Si6–H9": 1.64}, "bader_charge_e": -0.72, "bader_charges_e": {"Ti1": 1.27, "I2": -0.42, "I3": -0.42, "I4": -0.36, "I5": -0.52, "Si6": 1.56, "H7": -0.62, "H8": -0.59, "H9": -0.62}, "work_function_eV": {"clean": 4.95, "with_it": 5.05}, "d_band_centre_of_the_bonded_atoms_when_clean_eV": 1.01, "largest_move_of_a_slab_atom_Å": 0.82, "wavenumbers_cm-1": "41i 18 35 37 56 61 66 74 78 92 98 123 186 200 204 213 277 281 361 519 622 726 859 1271 1365 1549 2137", "structure_Å": "Ti1 0.00 0.00 1.59; I2 -1.70 -2.36 1.65; I3 -3.37 0.90 2.26; I4 1.77 2.04 1.80; I5 0.26 -0.59 4.19; Si6 -4.93 2.98 1.31; H7 -5.36 1.86 0.21; H8 -5.48 3.01 2.70; H9 -6.26 3.80 0.82; Ti(s) 1.19 1.39 -1.24; Ti(s) -0.95 -1.08 -1.03; Si(s) -1.20 1.49 0.01; Si(s) 1.62 -1.02 0.05; Si(s) -2.77 -3.12 -0.57; Ti(s) -3.73 1.25 -0.88; Si(s) 1.01 4.05 -0.33; Si(s) 3.78 1.52 -0.38; Ti(s) -6.29 3.50 -0.99; Si(s) -3.36 4.27 0.17"}}, "notes": ["SiH3I* is taken as it lands from the gas, with no full bond from its Si to the slab. A form with one may be much lower, and may be the one in which it lands on another face.", "Past the top further bonds part, to give TiI3* + SiH2I* + H*, so the path doesn't end at the equation's products, and any backward rate follows only from detailed balance."], "doubts": ["Some of these results are doubtful; see the notes after them."], "notes_on_the_results": {"doubts": ["TiI4* moves an atom of the slab by 1.38 Å, so it doesn't simply lie on the face as that was cut.", "The top moves an atom of the slab by 0.82 Å, so it doesn't simply lie on the face as that was cut."]}, "run_times": ["a search for a fragment's poses with the learned potential PET-MAD (95 atoms): 1,174 s on 16 vCPUs (AMD EPYC).", "a search for a step's saddles with the learned potential PET-MAD (99 atoms): 3,976 s on 16 vCPUs (AMD EPYC).", "rev-vdW-DF2 search for a saddle and its ends in our DFT code, with the learned potential PET-MAD choosing the steps (99 atoms): 8,752 s on 16 vCPUs (Intel Xeon).", "rev-vdW-DF2 relaxation of a slab in our DFT code (90 atoms): 52 s on 16 vCPUs (Intel Xeon).", "rev-vdW-DF2 single point on a slab in our DFT code, with a search for lower electronic states, 3 runs (90 to 99 atoms): 22 to 480 s each on 16 vCPUs (AMD EPYC, Intel Xeon).", "r²SCAN+rVV10 single point on a slab in our DFT code, with a search for lower electronic states, 2 runs (90 to 99 atoms): 124 to 185 s each on 16 vCPUs (AMD EPYC).", "optB88-vdW single point on a slab in our DFT code, with a search for lower electronic states, 2 runs (90 to 99 atoms): 68 to 112 s each on 16 vCPUs (Intel Xeon).", "RPBE single point on a slab in our DFT code, with a search for lower electronic states, 2 runs (90 to 99 atoms): 38 to 56 s each on 16 vCPUs (AMD EPYC, Intel Xeon).", "searches for saddles and their ends with a learned potential, and not DFT (99 atoms): 35 s on one shared H100.", "rev-vdW-DF2 force constants of an adsorbate by finite differences in our DFT code, 2 runs (99 atoms): 321 to 1,461 s each on 16 vCPUs (AMD EPYC, Intel Xeon)."]}